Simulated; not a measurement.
{"formula": "Ti3Co4Ge4", "space_group": "Immm", "property": "Bader charges", "method": {"name": "r²SCAN, with Bader's analysis of the density", "program": "our DFT code", "known_error": "In our tests on over 100 crystals, our DFT code's and VASP's mean charges of an element differed by 0.01 e in the median, and by about 0.3 e at most, in perchlorates, where our DFT code's match a calculation with all the electrons."}, "notes": ["Sites are numbered by element in the order of the structure's list, and are given only where an element's atoms differ by 0.05 e or more.", "A Bader charge is not an oxidation state: in a salt it's usually smaller, and in an alloy it also counts how the atoms share the space.", "Our own script averages the atoms' charges, and gives any maximum of the density on a bond between two like atoms of a non-metal or metalloid to those atoms.", "Electrons between the atoms, as in an electride, count as an atom's unless the density has a maximum there.", "The remaining notes are on the crystal's structure and ground state.", "r²SCAN puts the magnetic metals Cr, Fe and Co too low in energy beside many of their compounds, so one that has been made can seem unstable, most of all where that element is among its competing phases.", "r²SCAN can give a metal moments that are too large, or that the real one lacks, and can choose the wrong order."], "structure": {"cell": {"a": 3.74, "b": 6.471, "c": 12.446}, "sites": [["Ti", "2a", 0, 0, 0], ["Ti", "4j", 0.5, 0, 0.3727], ["Co", "8l", 0, 0.3006, 0.323], ["Ge", "4h", 0, 0.199, 0.5], ["Ge", "4i", 0, 0, 0.2171]], "relaxed_in": "r²SCAN", "starting_structure": "a calculated one from the Alexandria database"}, "values": {"mean_charges_e": {"Ti": 1.42, "Co": -0.35, "Ge": -0.71}, "charges_of_unlike_sites_e": {"Ge1": -0.98, "Ge2": -0.45}, "mean_basin_volumes_Å3": {"Ti": 10.5, "Co": 12.7, "Ge": 17.1}}, "ground_state": {"method": "r²SCAN", "program": "our DFT code", "energy_above_hull_meV_per_atom": 53, "magnetic_order": "antiferromagnetic"}, "run_times": {"this_property": ["Our DFT code, r²SCAN single point with Bader charges (22 atoms, 384 k-points, spin-polarised): 5.1 min on 16 vCPUs (AMD EPYC)."]}}